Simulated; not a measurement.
{"formula": "C8H22MnSi2", "space_group": "P-1", "property": "effective masses", "method": {"name": "r²SCAN+rVV10 without spin–orbit coupling or phonons, as the bare bands' conductivity masses, averaged over each edge's carriers at 300 K", "program": "The DFT code and BoltzTraP2 26.3.1", "known_error": "We have no test on magnets or on bands as narrow as its electrons' and holes', whose masses depend strongly on the functional, and whose real carriers often hop as small polarons."}, "notes": ["A carrier's mass is the harmonic mean over directions.", "The distance to the next band is the least at one k-point, among the states within 0.1 eV of the edge.", "The moments are held in their order, which a real crystal may have lost at 300 K. Another order, even of nearly the same energy, can halve or double a heavy mass.", "Values are capped at 50 mₑ. A heavier mass is only rough, and the interpolation's noise can make it far too light.", "Coordinates of k are in the reciprocal axes of the conventional cell.", "The remaining notes are on the crystal's structure and ground state.", "Without a U, the gap in r²SCAN+rVV10 of a compound with moments on an open d shell can be several times too narrow.", "r²SCAN+rVV10 can choose the wrong magnetic order, or give one to a crystal that really has none."], "structure": {"cell": {"a": 5.555, "b": 10.14, "c": 10.914, "alpha": 106.69, "beta": 101.99, "gamma": 91.19}, "sites": [["Mn", "2i", 0.2487, 0.4788, 0.4992], ["Si", "2i", 0.0421, 0.2132, 0.2344], ["Si", "2i", 0.4356, 0.3197, 0.724], ["C", "2i", 0.0622, 0.6595, 0.6272], ["C", "2i", 0.1911, 0.2965, 0.1327], ["C", "2i", 0.2324, 0.1555, 0.6365], ["C", "2i", 0.231, 0.9032, 0.8784], ["C", "2i", 0.268, 0.101, 0.2984], ["C", "2i", 0.262, 0.442, 0.8302], ["C", "2i", 0.297, 0.7214, 0.1607], ["C", "2i", 0.4508, 0.6048, 0.3946], ["H", "2i", 0.0674, 0.1691, 0.5683], ["H", "2i", 0.0838, 0.3753, 0.1027], ["H", "2i", 0.0833, 0.4574, 0.7745], ["H", "2i", 0.1278, 0.7295, 0.578], ["H", "2i", 0.1712, 0.1156, 0.709], ["H", "2i", 0.1796, 0.97, 0.9655], ["H", "2i", 0.2314, 0.6292, 0.6834], ["H", "2i", 0.1944, 0.05, 0.36], ["H", "2i", 0.2096, 0.2178, 0.0433], ["H", "2i", 0.2277, 0.3992, 0.9068], ["H", "2i", 0.1925, 0.6262, 0.0946], ["H", "2i", 0.1698, 0.7843, 0.2116], ["H", "2i", 0.3069, 0.9694, 0.8299], ["H", "2i", 0.3326, 0.076, 0.5818], ["H", "2i", 0.3077, 0.0205, 0.2159], ["H", "2i", 0.286, 0.54, 0.3272], ["H", "2i", 0.3803, 0.8447, 0.9119], ["H", "2i", 0.3758, 0.344, 0.1855], ["H", "2i", 0.3647, 0.543, 0.879], ["H", "2i", 0.3799, 0.6956, 0.4552], ["H", "2i", 0.3624, 0.7771, 0.1], ["H", "2i", 0.4434, 0.1587, 0.3552]], "relaxed_in": "r²SCAN+rVV10", "starting_structure": "a measured one from the Crystallography Open Database"}, "values": {"electron_mass_mₑ": 5.3, "electron_masses_by_direction_mₑ": {"along a": 1.8, "at 17° from b": "over 50", "at 17° from the normal to the ab plane": "over 50"}, "electron_density_of_states_mass_mₑ": 6.2, "effective_density_of_conduction_states_at_300_K_per_cm3": 3.9e+20, "conduction_bottom_at": "zone-boundary point k = (0, 0, 0.5)", "distance_to_the_next_conduction_band_of_its_spin_eV": 0.08, "hole_mass_mₑ": 13, "hole_masses_by_direction_mₑ": {"at 3° from a": 4.7, "at 9° from [011]": 38, "at 7° from [01−1]": "over 50"}, "hole_density_of_states_mass_mₑ": 8.9, "effective_density_of_valence_states_at_300_K_per_cm3": 6.6e+20, "valence_top_at": "zone-boundary point k = (0, 0.5, −0.5)", "distance_to_the_next_valence_band_of_its_spin_eV": 0.17}, "ground_state": {"method": "r²SCAN+rVV10", "program": "dft", "energy_above_hull_meV_per_atom": 85, "magnetic_order": "antiferromagnetic"}, "notes_on_the_results": {"notes": ["Electrons, whose edge lies at the zone-boundary point k = (0, 0, 0.5): 1.81 mₑ along a, 99 at 17° from b and 220 at 17° from the normal to the ab plane, with a harmonic mean of 5.28. Their density-of-states mass, with all bands and valleys, is 6.20 mₑ. At the edge's own wavevector, the next band of its spin lies 0.13 eV higher. Among the states within 0.1 eV of the edge, that vertical distance falls to about 0.08 eV.", "Holes, whose edge lies at the zone-boundary point k = (0, 0.5, −0.5): 4.73 mₑ at 3° from a, 37.7 at 9° from [011] and 970 at 7° from [01−1], with a harmonic mean of 12.6. Their density-of-states mass, with all bands and valleys, is 8.86 mₑ. At the edge's own wavevector, the next band of its spin lies 0.18 eV lower. Among the states within 0.1 eV of the edge, that vertical distance falls to about 0.17 eV.", "The remaining notes are on the crystal's structure and ground state.", "Its volume ends 8% smaller than in the measured structure from which it began. The calculation leaves out thermal and zero-point expansion."]}, "run_times": {"this_property": ["r²SCAN+rVV10 single point with band energies, 5 runs (66 atoms, 72 k-points, spin-polarised): from 90 s (bands at 58 k-points) to 5.3 min (bands at 320 k-points) on 16 vCPUs (AMD EPYC), summing to 17 min.", "BoltzTraP2, band interpolation and Boltzmann transport (66 atoms, 14 bands, 263 irreducible k-points): 7 s on 4 vCPUs (AMD EPYC).", "Together these used 4.5 vCPU-hours."]}}